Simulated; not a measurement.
{"formula": "LiB13C2", "space_group": "Imma", "property": "self-trapping of a carrier as a small polaron", "of": {"carrier": "hole"}, "method": {"name": "r²SCAN supercell at one k-point, searched from several distortions in PBEsol, with the carrier's self-interaction avoided by taking its energy from an orbital of the distorted, neutral cell and its forces from a run with a twentieth of it", "program": "VASP 6.6.1, with our DFT code for the permittivities", "known_error": "In 34 cases in oxides and halides, of which only three were free holes, it agreed with measurement on whether a carrier traps itself."}, "notes": ["Only a few of the crystal's bonds and sites were distorted, so a trap elsewhere isn't ruled out.", "The remaining notes are on the crystal's structure and ground state.", "The gap in r²SCAN is typically 20 to 30% too narrow, by our tests."], "values": {"trapping_energy_eV": 0.0}, "structure": {"cell": {"a": 5.664, "b": 10.81, "c": 8.028}, "sites": [["Li", "4e", 0, 0.25, 0.1962], ["B", "4e", 0, 0.25, 0.8641], ["B", "8h", 0, 0.0738, 0.6772], ["B", "8h", 0, 0.1667, 0.4878], ["B", "16j", 0.1604, 0.0689, 0.3408], ["B", "16j", 0.2469, 0.0717, 0.9485], ["C", "8h", 0, 0.1193, 0.8704]], "relaxed_in": "r²SCAN", "starting_structure": "a calculated one from the Materials Project"}, "ground_state": {"method": "r²SCAN", "program": "our DFT code", "energy_above_hull_meV_per_atom": 0, "magnetic_order": "none"}, "notes_on_the_results": {"notes": ["The supercell has 128 atoms, and its images lie 9.8 Å apart. In that cell, at one mean-value k-point, away from Γ, VASP relaxed seven starting distortions with PBEsol, in which none bound the hole, and then the likeliest of them with r²SCAN. In r²SCAN, at that k-point, the undistorted cell's highest filled orbital is 97% on B, counting only what lies within spheres about the atoms.", "No self-trapped hole was found. From the likeliest starting structure it spread too far to count as localised in both functionals, even when the forces that it exerts on the atoms were artificially increased. So the trapping energy is given as 0. A large polaron, wider than the cell, isn't ruled out.", "A starting distortion around a single atom was calculated for B, and for no other element. A lower state may have been missed, since the starting structures covered not the site of C."]}, "run_times": {"this_property": ["Our DFT code, r²SCAN single point (32 atoms, 45 k-points): 7 s on 4 vCPUs (Intel Xeon).", "Our DFT code, r²SCAN DFPT Γ-point phonons, permittivity and Born charges with their ground state (32 atoms, 45 k-points, further k-points of its own for the field's response): 51 s on 16 vCPUs (AMD EPYC).", "Our DFT code, r²SCAN DFPT Γ-point phonons with their ground state (32 atoms, 160 k-points): 94 s on 16 vCPUs (AMD EPYC).", "pydefect, finite-size charge corrections: 3 s on 4 vCPUs (AMD EPYC)."]}}